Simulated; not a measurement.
{"formula": "SrPdSi", "space_group": "P2_13", "property": "electron–phonon coupling and superconductivity", "method": {"name": "Harmonic phonons and their coupling to the electrons by linear response in r²SCAN, without spin–orbit coupling, and then the isotropic Eliashberg equations, with an assumed μ* of 0.13, the conventional value (arXiv:cond-mat/9604124), which we take at the phonons' root mean square energy", "program": "dft", "known_error": "In our tests on 39 superconductors it gave 0.3 to 5.5 times the measured transition temperature, and typically 1.3 times, on 20 its λ was typically 1.5 times the value inferred from experiment, and a few metals that hardly superconduct, or don't, got transitions of up to 12 K."}, "notes": ["The mesh of phonons stands for a supercell 11 Å wide. The electrons' smearing of 0.4 eV, with which the phonons were calculated, can hide a weak charge-density wave. For the sums over the Fermi surface, the phonons and their coupling were interpolated onto a much denser mesh.", "A transition temperature of zero means that none was found down to 0.1 K."], "caution": "Some of these results are doubtful; see the notes after them.", "structure": {"cell": {"a": 6.527}, "sites": [["Sr", "4a", 0.1196, 0.1196, 0.1196], ["Pd", "4a", 0.8404, 0.8404, 0.8404], ["Si", "4a", 0.4117, 0.4117, 0.4117]], "relaxed_in": "r²SCAN", "starting_structure": "a calculated one from the Materials Project"}, "values": {"electron_phonon_coupling_lambda": 0.17, "lambda_by_the_element_that_moves": {"Sr": 0.05, "Pd": 0.06, "Si": 0.07}, "three_lowest_branches_share_of_lambda_percent": 16, "most_strongly_coupled_share_of_the_zone_that_gives_half_of_lambda_percent": 41, "superconducting_temperature_K": 0.0, "superconducting_temperature_at_other_mu_star_K": {"0.10": 0, "0.16": 0}, "superconducting_temperature_anisotropic_K": 0.0, "sommerfeld_coefficient_with_phonon_enhancement_mJ_per_K2_per_mol_of_formula_units": 1.6, "states_of_both_spins_at_fermi_level_per_eV_per_atom": 0.2, "plasma_energy_eV": 2.6, "root_mean_square_fermi_speed_1e6_m_per_s": 0.54, "coupling_weighted_logarithmic_mean_phonon_energy_meV": 16, "coupling_weighted_root_mean_square_phonon_energy_meV": 23, "lambda_times_mean_square_phonon_energy_meV2": 88, "phonon_energy_below_which_half_of_lambda_lies_meV": 16, "highest_phonon_energy_meV": 44}, "ground_state": {"method": "r²SCAN", "program": "dft", "energy_above_hull_meV_per_atom": 0, "magnetic_order": "none"}, "notes_on_the_results": {"notes": ["With an eighth of the points on the mesh for the Fermi surface, λ comes out 1% lower. The full mesh's density of states is within 3% of the converged one. The phonons' own mesh wasn't refined. At q = (0.5, 0, 0) and q = (0.5, 0.5, 0.5) in the reciprocal axes of the cell that is given, where a distortion would double the primitive cell, the phonons are merely interpolated, so an instability there could be missed.", "The remaining notes are on the crystal's structure and ground state.", "Learned potentials relaxed some other structures of this formula and put them higher, and DFT didn't calculate them, so one may still be lower."]}, "run_times": {"this_property": ["r²SCAN single point, 2 runs (12 atoms): 7 s (32 k-points) and 25 s (432 k-points) on 4 vCPUs (AMD EPYC).", "r²SCAN relaxation (12 atoms, 128 k-points, 2 steps): 15 s on 4 vCPUs (AMD EPYC).", "r²SCAN DFPT electron–phonon coupling with its ground state, Boltzmann resistivity and Eliashberg equations (12 atoms, 108 k-points, 4-point q-mesh, 2,048-point fine k- and q-mesh): 37 min on 16 vCPUs (AMD EPYC).", "Together these used 9.9 vCPU-hours."]}}